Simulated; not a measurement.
{"material": "amorphous SiO₂/largely crystalline HfO₂ with an oxide layer of Pm", "family": "dipole layers between amorphous silica and largely crystalline hafnia", "design": {"dopant": "Pm", "codopant": null, "share": 50}, "added_cations_1e14_per_cm2": {"Pm": 7.26}, "method": "Learned potentials made this structure. NEP89 quenched the two films, and PET-MAD relaxed them, and then, with every mass set to 25 u, melted the middle of the stack at 5000 K, held it at 3200 K for 4.5 ps, cooled it to 1400 K in 9 ps and then to 100 K, and relaxed it. r²SCAN in our DFT code at 500 eV (PAW, Γ point, dipole correction) then relaxed it for up to 12 steps, towards 0.12 eV/Å. Atoms tagged 0 stayed where the potentials put them, and those tagged 2 moved as one body. The undoped stacks' and crystalline oxides' values were calculated beforehand in our DFT code, with the same PAW files. A threshold shift is the vacuum step of a blank, which is the same stack with a layer of HfO₂, less this stack's. The learned potential is poor for open 4f shells, so it melted La in place of Pm, and only the DFT relaxation tells the two apart. There Pm is trivalent, with its 4f electrons held in the core, so their levels are left out of the gap.", "check_against_measurements": "This method missed its check: for six elements, differences between mean shifts were 0.32 V off, where 0.25 was allowed and predicting no change gives 0.44. That supports a large change's direction, and not its size. The other quantities are unchecked. No measured shift was compared for Pm.", "limits": "There is no silicon channel, gate metal or fixed charge, and the layer was put at the interface by hand. The potentials have no explicit long-range electrostatics. PET-MAD's energies favour large dipoles more than r²SCAN's do, so it probably exaggerates differences between layers. The slab's free faces can set its gap. The melt's height is fixed by an assumed volume for each oxide, which the added thickness mostly repeats.", "note": "This is one small glass. Its step scatters from glass to glass by 0.6 to 1.2 V, depending on the layer, so only the mean of many is a prediction. A state's shares are as our DFT code divides it among the atoms, and another division would give other shares.", "caution": "Some of these results are doubtful; see the notes after them.", "zero_of_the_shifts": "The blank only adds HfO₂ to HfO₂, which should shift nothing, yet its vacuum step lies 0.26 ± 0.05 V from that of the stack with no layer, for an unknown cause. So the zero of these shifts is unsure by about that much, and those from the blank were mostly more negative than the measured ones.", "threshold_shift_of_all_cells_V": {"mean": -0.532, "standard_error": 0.08, "cells": 127, "mean_from_the_stack_with_no_layer": -0.267}, "r2SCAN": {"vacuum_step_hafnia_less_silica_eV": -0.913, "slab_gap_eV": 3.957, "highest_filled_state_shares": {"O": 0.93, "Si": 0.0, "Hf": 0.02, "Pm": 0.04}, "lowest_empty_state_shares": {"O": 0.38, "Si": 0.02, "Hf": 0.03, "Pm": 0.57}, "threshold_shift_V": -0.983, "largest_force_left_eV_per_angstrom": 0.243, "dopants": {"Pm": {"effective_coordination_number": 6.17, "oxygen_bond_angstrom": 2.392, "share_of_its_oxygens_on_Si": 0.41, "share_of_its_oxygens_on_Hf": 0.65}}, "Si_O_Si_bridges": 42, "oxygens_on_one_Si": 12, "O_O_bonds": 0}, "structure_from_the_learned_potentials": {"cell_angstrom": [10.5, 10.5, 29.0], "elements": "O O O O Si Si O Si Si Si Si O O Si O O O O Si O O O Si O O O Si Si O Si Si Si Si O O O O Si O O O Si O Si O O O O Si O O O O O O Si Si O Si O O O O O Si O O O O Si O O Hf O O O O O O O O O O O O O O Hf O Hf O Hf O O Hf O O O O O Hf Hf O Hf O O O O O Hf O Hf Hf Hf O Hf O Hf O Hf O O O O O O Hf Hf Hf O Hf O O O Hf Hf Hf O O O O Hf Hf O O Pm O O O Pm O O Pm O O Pm Pm O Pm O Pm Pm O O", "tags": "11100110101111110100100100100100010101110111101110000011010011101010010111211112112221122211221212112121222222211222121212121112221211212112111211111111111111111111", "positions_angstrom": [[1.415, 4.312, 11.229], [3.785, 7.343, 13.726], [3.922, 5.783, 15.806], [1.158, 9.436, 7.269], [10.282, 9.322, 8.075], [6.655, 4.943, 12.442], [4.512, 7.204, 11.098], [3.871, 9.848, 6.583], [1.189, 4.762, 12.8], [7.702, 5.45, 6.534], [4.039, 0.122, 9.433], [6.28, 0.513, 12.415], [2.643, 4.932, 13.548], [0.658, 7.429, 11.647], [4.132, 9.403, 12.395], [0.639, 6.299, 12.804], [6.388, 6.367, 6.335], [2.44, 0.656, 13.049], [8.786, 3.986, 8.927], [4.925, 8.612, 6.413], [10.283, 4.604, 9.097], [4.45, 1.598, 8.904], [5.206, 7.167, 7.096], [7.331, 1.419, 10.32], [5.641, 7.363, 8.661], [8.546, 9.056, 5.495], [4.772, 7.926, 12.551], [4.771, 2.083, 7.391], [7.656, 3.997, 5.8], [1.111, 5.124, 9.813], [1.164, 9.407, 5.657], [3.706, 4.853, 7.991], [9.131, 0.048, 5.898], [4.727, 5.039, 9.277], [3.899, 6.18, 7.056], [8.411, 3.662, 10.433], [9.299, 10.493, 7.528], [7.754, 2.554, 11.416], [10.109, 8.66, 14.74], [5.699, 5.882, 19.794], [9.624, 7.906, 7.614], [9.367, 9.412, 11.004], [1.647, 8.686, 11.94], [0.332, 7.611, 15.689], [5.399, 10.036, 10.061], [0.422, 7.996, 5.249], [2.875, 0.196, 10.557], [6.533, 5.8, 11.02], [5.4, 6.367, 9.986], [3.931, 3.467, 7.159], [6.352, 2.299, 7.259], [4.395, 0.877, 6.348], [0.125, 0.099, 5.191], [2.744, 9.601, 5.398], [9.621, 7.927, 11.66], [2.672, 9.939, 11.998], [9.46, 7.758, 5.979], [9.831, 0.011, 12.022], [7.792, 2.586, 6.605], [8.871, 6.288, 5.758], [6.385, 3.356, 11.934], [8.523, 2.176, 12.747], [5.526, 5.011, 13.609], [8.246, 1.367, 5.616], [6.678, 0.054, 10.909], [8.867, 2.793, 7.817], [0.337, 3.751, 13.673], [2.251, 5.004, 8.69], [7.91, 5.144, 8.14], [3.029, 6.167, 14.521], [3.472, 9.816, 8.171], [10.316, 9.444, 9.669], [4.483, 0.902, 19.737], [0.495, 9.154, 19.742], [1.461, 9.433, 23.806], [6.841, 6.096, 16.128], [0.371, 5.956, 19.527], [9.929, 6.251, 15.772], [3.186, 5.955, 20.118], [6.703, 5.935, 23.809], [3.41, 9.496, 19.935], [3.067, 2.428, 20.16], [1.775, 7.683, 21.989], [9.519, 9.438, 23.756], [9.515, 5.942, 23.763], [1.121, 0.592, 18.377], [8.454, 2.43, 20.108], [5.556, 0.685, 23.377], [4.306, 4.192, 21.796], [8.148, 5.939, 22.287], [4.316, 2.898, 15.071], [4.445, 7.511, 19.688], [4.306, 0.686, 21.791], [7.031, 4.187, 21.993], [7.095, 5.98, 18.271], [7.03, 0.687, 21.993], [0.38, 3.924, 17.769], [4.262, 5.945, 23.754], [8.354, 5.914, 20.151], [0.405, 2.476, 19.843], [5.56, 4.187, 23.38], [3.466, 1.216, 16.017], [7.03, 7.687, 21.995], [4.464, 4.211, 19.624], [1.779, 0.685, 21.989], [9.558, 0.687, 21.803], [9.517, 2.437, 23.758], [6.704, 9.437, 23.809], [1.776, 4.189, 21.983], [2.894, 9.435, 22.273], [4.262, 9.438, 23.746], [9.955, 0.614, 19.694], [1.979, 9.304, 18.238], [0.313, 0.685, 23.384], [9.557, 4.189, 21.804], [5.555, 7.686, 23.381], [8.401, 9.373, 20.135], [0.314, 4.186, 23.384], [5.696, 4.36, 17.784], [0.311, 7.684, 23.387], [8.519, 7.556, 18.112], [1.46, 5.932, 23.807], [6.025, 0.104, 18.741], [1.46, 2.439, 23.8], [1.048, 6.694, 10.258], [8.059, 5.268, 13.147], [5.597, 4.46, 15.65], [2.896, 5.937, 22.275], [8.146, 9.437, 22.285], [4.263, 2.438, 23.745], [9.726, 4.173, 19.612], [6.704, 2.436, 23.804], [8.752, 0.49, 18.094], [9.358, 1.617, 15.352], [8.148, 2.436, 22.283], [9.717, 7.574, 19.741], [2.895, 2.438, 22.271], [1.75, 2.13, 16.18], [5.628, 2.562, 19.888], [9.558, 7.684, 21.803], [3.305, 7.677, 18.044], [1.786, 2.514, 18.286], [7.507, 9.36, 18.153], [4.305, 7.685, 21.793], [0.673, 8.1, 17.228], [7.4, 0.732, 14.624], [7.096, 9.331, 16.145], [8.384, 4.37, 18.058], [6.194, 8.034, 13.273], [4.887, 8.448, 15.996], [4.995, 0.379, 14.892], [3.783, 1.466, 17.917], [4.543, 1.999, 13.011], [3.108, 4.071, 18.164], [7.048, 3.027, 15.683], [8.177, 7.266, 14.277], [7.122, 2.31, 18.17], [1.802, 6.963, 15.253], [9.393, 3.89, 15.714], [7.771, 9.38, 10.726], [0.199, 1.357, 13.602], [1.846, 5.832, 17.69], [5.927, 7.902, 18.273], [2.967, 9.78, 16.477]]}, "structure_after_r2SCAN": {"cell_angstrom": [10.5, 10.5, 29.0], "elements": "O O O O Si Si O Si Si Si Si O O Si O O O O Si O O O Si O O O Si Si O Si Si Si Si O O O O Si O O O Si O Si O O O O Si O O O O O O Si Si O Si O O O O O Si O O O O Si O O Hf O O O O O O O O O O O O O O Hf O Hf O Hf O O Hf O O O O O Hf Hf O Hf O O O O O Hf O Hf Hf Hf O Hf O Hf O Hf O O O O O O Hf Hf Hf O Hf O O O Hf Hf Hf O O O O Hf Hf O O Pm O O O Pm O O Pm O O Pm Pm O Pm O Pm Pm O O", "tags": "11100110101111110100100100100100010101110111101110000011010011101010010111211112112221122211221212112121222222211222121212121112221211212112111211111111111111111111", "positions_angstrom": [[1.3, 4.214, 11.078], [3.379, 7.186, 13.452], [3.855, 5.681, 15.501], [1.158, 9.436, 7.269], [10.282, 9.322, 8.075], [6.489, 4.765, 12.266], [4.371, 7.052, 10.961], [3.871, 9.848, 6.583], [1.04, 4.612, 12.64], [7.702, 5.45, 6.534], [4.036, 0.127, 9.423], [6.341, 0.314, 12.278], [2.48, 4.659, 13.41], [0.62, 7.368, 11.578], [4.073, 9.265, 12.276], [0.604, 6.188, 12.677], [6.388, 6.367, 6.335], [2.414, 0.52, 13.122], [8.786, 3.986, 8.927], [4.925, 8.612, 6.413], [10.253, 4.664, 8.982], [4.45, 1.598, 8.904], [5.206, 7.167, 7.096], [7.441, 1.298, 10.214], [5.641, 7.363, 8.661], [8.546, 9.056, 5.495], [4.537, 7.724, 12.429], [4.771, 2.083, 7.391], [7.656, 3.997, 5.8], [1.069, 5.13, 9.737], [1.164, 9.407, 5.657], [3.706, 4.853, 7.991], [9.131, 0.048, 5.898], [4.773, 4.969, 9.216], [3.899, 6.18, 7.056], [8.485, 3.602, 10.432], [9.299, 10.493, 7.528], [7.768, 2.454, 11.321], [9.911, 8.37, 14.615], [5.489, 5.504, 19.251], [9.624, 7.906, 7.614], [9.343, 9.339, 10.99], [1.545, 8.684, 11.863], [0.077, 7.23, 15.49], [5.406, 9.991, 9.961], [0.422, 7.996, 5.249], [2.919, 0.245, 10.606], [6.512, 5.754, 10.942], [5.386, 6.312, 9.914], [3.931, 3.467, 7.159], [6.352, 2.299, 7.259], [4.395, 0.877, 6.348], [0.125, 0.099, 5.191], [2.744, 9.601, 5.398], [9.574, 7.816, 11.547], [2.622, 9.876, 11.977], [9.46, 7.758, 5.979], [9.643, -0.133, 12.149], [7.792, 2.586, 6.605], [8.871, 6.288, 5.758], [6.318, 3.19, 11.671], [8.445, 2.123, 12.712], [5.22, 4.712, 13.267], [8.246, 1.367, 5.616], [6.734, -0.061, 10.759], [8.867, 2.793, 7.817], [0.091, 3.631, 13.431], [2.251, 5.004, 8.69], [7.91, 5.144, 8.14], [2.806, 5.953, 14.309], [3.472, 9.816, 8.171], [10.328, 9.488, 9.676], [4.262, 0.514, 19.123], [0.336, 8.903, 19.287], [1.268, 9.048, 23.191], [6.746, 5.602, 15.661], [0.197, 5.584, 19.083], [9.612, 5.937, 15.43], [2.978, 5.546, 19.47], [6.51, 5.55, 23.194], [3.192, 9.126, 19.408], [2.884, 2.058, 19.537], [1.582, 7.298, 21.374], [9.325, 9.053, 23.142], [9.322, 5.557, 23.149], [0.683, 0.215, 17.635], [8.261, 2.036, 19.496], [5.363, 0.3, 22.763], [4.112, 3.807, 21.181], [7.954, 5.553, 21.672], [3.962, 2.591, 14.72], [4.248, 7.128, 19.104], [4.112, 0.3, 21.176], [6.838, 3.802, 21.378], [6.945, 5.589, 17.787], [6.837, 0.301, 21.378], [0.263, 3.659, 17.264], [4.068, 5.56, 23.139], [8.183, 5.539, 19.534], [0.218, 2.08, 19.251], [5.366, 3.802, 22.766], [3.15, 0.674, 15.366], [6.836, 7.302, 21.381], [4.271, 3.794, 19.022], [1.585, 0.3, 21.374], [9.364, 0.301, 21.188], [9.324, 2.051, 23.143], [6.511, 9.052, 23.194], [1.583, 3.804, 21.369], [2.7, 9.049, 21.658], [4.069, 9.052, 23.131], [9.697, 0.273, 19.076], [1.806, 9.062, 17.732], [0.12, 0.3, 22.769], [9.364, 3.804, 21.189], [5.362, 7.301, 22.767], [8.202, 9.001, 19.53], [0.12, 3.8, 22.77], [5.545, 3.95, 17.316], [0.118, 7.298, 22.772], [8.302, 7.198, 17.557], [1.266, 5.546, 23.192], [5.745, -0.247, 18.006], [1.267, 2.053, 23.185], [1.063, 6.695, 10.18], [7.84, 5.032, 13.087], [5.239, 4.085, 15.287], [2.703, 5.551, 21.661], [7.952, 9.052, 21.67], [4.07, 2.052, 23.13], [9.567, 3.803, 18.996], [6.511, 2.051, 23.19], [8.437, 0.133, 17.485], [9.13, 1.551, 15.208], [7.954, 2.051, 21.669], [9.621, 7.26, 19.1], [2.702, 2.053, 21.656], [1.482, 1.71, 15.555], [5.43, 2.139, 19.245], [9.365, 7.298, 21.188], [3.098, 7.393, 17.518], [1.522, 2.117, 17.637], [7.283, 8.993, 17.624], [4.112, 7.3, 21.178], [0.411, 7.633, 17.07], [7.375, 0.424, 14.371], [6.982, 8.88, 15.593], [8.197, 3.95, 17.459], [5.869, 7.68, 13.296], [4.702, 8.12, 15.593], [4.964, 0.15, 14.62], [3.258, 0.72, 17.377], [4.621, 1.795, 12.8], [2.976, 3.602, 17.489], [6.648, 2.603, 15.118], [7.952, 7.108, 14.205], [6.966, 1.96, 17.616], [1.546, 6.54, 15.136], [8.742, 3.81, 15.0], [7.778, 9.24, 10.551], [0.121, 1.34, 13.637], [1.722, 5.46, 17.393], [5.726, 7.519, 17.713], [2.637, 9.258, 15.772]]}, "notes_on_the_results": {"known_limit": "Where our DFT code holds a lanthanide's 4f shell in the core, it uses pslibrary's PAW files with an added f projector. That projector was set by agreement with VASP, so a repeat in VASP isn't wholly independent. "}, "run_times": ["melt and quench of 2 cells with the learned potential PET-MAD, 64 runs (164 atoms): 2,072 to 5,028 s each on 4 vCPUs (AMD EPYC, Intel Xeon).", "r²SCAN relaxation in our DFT code, 128 runs (164 atoms): 156 to 1,005 s each on 16 vCPUs (AMD EPYC, Intel Xeon).", "HSE06 single point in our DFT code, 4 runs (164 atoms): 430 to 716 s each on 16 vCPUs (AMD EPYC, Intel Xeon)."]}